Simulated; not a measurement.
{"formula": "SrCu2O2", "space_group": "I4_1/amd", "property": "an insulator's quasiparticle gap, with spin–orbit coupling", "method": {"name": "G₀W₀ with spin–orbit coupling, starting from the crystal as relaxed in r²SCAN", "program": "dft", "run_in": "G₀W₀ with spin–orbit coupling", "as_run": ["G₀W₀ from r²SCAN, by the DFT code, on the structure that r²SCAN relaxed in the DFT code, with the screening's full dependence on frequency and without phonons. Each band edge is then moved as spin–orbit coupling moves it in r²SCAN."], "by_quantity": ["band gap, least direct gap: G₀W₀ from r²SCAN, plus r²SCAN's shift by spin–orbit coupling"], "in_general": "One step of many-body perturbation theory corrects the band edges, usually r²SCAN's. With elements beyond Ni, each then moves as spin–orbit coupling moves it in r²SCAN. Excitons and phonons are left out. On 23 heavy-atom crystals it missed measured gaps by 0.2 eV on average and 0.9 at worst, mostly too wide. Beyond those, CsF's was 0.8 too narrow. Those tests extrapolated the basis, where this calculation takes the DFT code's correction for it, and their errors needn't hold where compact d or f levels form a band edge. The DFT code calculates the quasiparticle levels, and r²SCAN's with and without the coupling. Our own scripts extrapolate the first in k-points, apply the DFT code's correction for the incomplete basis, interpolate them onto the crystal's denser bands, and add the coupling's effect.", "caveats": ["No parameter was fitted to measurement, but r²SCAN is G₀W₀'s usual start here because it came nearest to measured gaps in tests, which may have included this crystal."]}, "notes": ["G₀W₀ from r²SCAN, by the DFT code, on the structure that r²SCAN relaxed in the DFT code, with the screening's full dependence on frequency and without phonons. Each band edge is then moved as spin–orbit coupling moves it in r²SCAN."], "caution": "Some of these results are doubtful; see the notes after them.", "values": {"band_gap_by_G₀W₀_plus_r²SCAN's_shift_by_spin–orbit_coupling_in_eV": 3.22, "least_direct_gap_by_G₀W₀_plus_r²SCAN's_shift_by_spin–orbit_coupling_in_eV": 3.22, "excess_of_the_least_direct_gap_over_the_band_gap_by_G₀W₀_plus_r²SCAN's_shift_by_spin–orbit_coupling_in_eV": 0}, "structure": {"origin_choice": 2, "cell": {"a": 5.459, "c": 9.795}, "sites": [["Sr", "4a", 0, 0.75, 0.125], ["Cu", "8d", 0, 0, 0.5], ["O", "8e", 0, 0.25, 0.1251]], "relaxed_in": "r²SCAN", "starting_structure": "a calculated one from the Materials Project"}, "notes_on_the_results": {"notes": ["Band gap in G₀W₀, with spin–orbit coupling: 3.22 eV, direct, at Γ. Without the coupling the band gap is 3.25 eV. The steps and the error that follow are of that gap.", "In r²SCAN, G₀W₀'s two edge states lie 2.12 eV apart. With bare exact exchange in place of r²SCAN's exchange and correlation they would lie 11.9 eV apart, so screening takes back 8.7 eV. The quasiparticles' weights Z are 0.69 at the top and 0.79 at the bottom.", "Convergence: 32 k-points, with the screening and the empty bands cut off at 100 eV, give an unconverged 2.45 eV between the final edge states. Extrapolating the mesh, from 16 and 32 points, changes that by +0.01 eV. The DFT code's own correction for the incomplete basis, taken from two further runs on that finer mesh, one without it and one with it and with the program's own choice of bands and screening cutoff, changes those states' separation by +0.79 eV. The numerical error is about ±0.32 eV, mostly from the basis. That error's share from the basis isn't measured for this crystal, but is taken as 40% of the correction, and at least 0.25 eV.", "The compact d levels of Cu converge very slowly with the basis in GW, so where they form a band edge, the gap rests on the DFT code's correction for that basis, and may be off by a few tenths of an eV."], "on_the_method": {"caveats": ["The compact d levels of Cu converge very slowly with the basis in GW, so where they form a band edge, the gap rests on the DFT code's correction for that basis, and may be off by a few tenths of an eV.", "The numerical error is about ±0.32 eV, mostly from the basis. That error's share from the basis isn't measured for this crystal, but is taken as 40% of the correction, and at least 0.25 eV."], "uncertainty_of_the_calculation": {"band gap": "0.32 eV"}}}, "run_times": {"this_calculation": ["G₀W₀@r²SCAN quasiparticle energies with their ground state, 2 runs (10 atoms, 391 bands, 100 eV screening cutoff): 13 s (16 k-points) and 22 s (32 k-points) on 4 vCPUs (AMD EPYC).", "G₀W₀@r²SCAN quasiparticle energies without the basis correction, with their ground state (10 atoms, 32 k-points, 391 bands, 100 eV screening cutoff): 27 s on 4 vCPUs (Intel Xeon).", "G₀W₀@r²SCAN quasiparticle energies with the basis correction, with their ground state (10 atoms, 32 k-points, 280 bands, 101 eV screening cutoff): 28 s on 4 vCPUs (Intel Xeon).", "r²SCAN single point with band energies (10 atoms, 75 k-points, bands at 4 k-points): 10 s on 4 vCPUs (AMD EPYC).", "r²SCAN+SOC single point with band energies (10 atoms, 75 k-points, with a search for the band edges over many further k-points): 8 s on 16 vCPUs (AMD EPYC).", "Together these used 8.8 vCPU-minutes."]}}